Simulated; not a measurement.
{"step": "Al(Me-amd)Cl2* → AlCl2* + Me-amd*", "abbreviations": {"Me-amd": "N,N'-dimethylacetamidinate, C4H9N2"}, "face": "η₂-CuAl(001)", "about": "Part of a network of reactions for the thermal atomic layer deposition of CuAl on itself. The slab was cut from the crystal at rev-vdW-DF2's lattice (a = 12.064, b = 4.085, c = 6.914 Å), and is 11.3 Å thick, with its lowest 70% of atoms held and Al and Cu outermost. That cell is monoclinic, with β = 124.9°. In rev-vdW-DF2 it had the lowest surface energy of 43 endings of 6 low-index faces that aren't polar, each in its smallest cell, at chemical potentials midway between those of the film's equilibria with its two neighbouring solids. In rev-vdW-DF2's tests of this slab with Cl, CO and an adatom, a finer k-mesh than the energies' moved an energy of adsorption by up to 0.02 eV (1.6%), a wider cell (where the site was the same) by 0.01 eV (1.1%), and more held layers by 0.05 eV (3.6%), where the percentages are of those energies' mean size. The film is taken to be this form of the crystal, though it may grow in another, or be amorphous.", "method": "Plane-wave PAW DFT in our DFT code. rev-vdW-DF2 made the structures and vibrations, from starts that learned potentials proposed, and r²SCAN+rVV10, optB88-vdW and RPBE are single points on those structures. optB88-vdW is close kin to rev-vdW-DF2, so their agreement shows little, and RPBE has no dispersion, so it binds large fragments too weakly. A star marks what is adsorbed. Each fragment is alone in its cell on a clean face, where a film that grows is crowded and rough. Energies are electronic, with no zero-point energy unless they say so. The slab is Al60Cu55, with its lowest 80 atoms held, in a cell of 1.23 nm² by 30 Å, with a dipole correction. Its k-mesh is 2×2 shifted for structures and 3×3 shifted for energies, which are extrapolated from a Gaussian smearing of 0.2 eV. Each energy had a search for lower electronic states. rev-vdW-DF2's also tested for a magnet, and the other methods have spin only where it found one. Wavenumbers are with the slab held still, so by the reduced mass the stretch of a bond to one of its atoms is too low, by up to about half where that atom is much the lighter. Reactants and products are each at their lowest found, and apart, from runs that aren't among those timed here. Free molecules and solids were relaxed in rev-vdW-DF2 too, in cells and meshes of their own, and each method has one cutoff for them and the slab. Atoms count as bonded within 1.22 times the sum of their covalent radii plus 0.1 Å, and hollows of different stacking aren't told apart.", "search": "The learned potential PET-MAD began 32 scans, and refined the lowest, which it also tried at 24 other places. Another learned potential climbed from 32 copies of the lowest tops. DFT tried 1 of the lowest paths, and a lower one may exist. Moves between sites and conformers are taken to be faster than the step. One calculator jumped between all these structures, which is the likely cause of any warning on its trajectory's energy.", "known_errors": ["Against 15 barriers of small molecules on Ru, Rh, Ir and NiAl, derived from measurements (three are those of functionals that match molecular beams, one of them RPBE), the mean absolute error was 0.41 eV (46% of the mean size) in rev-vdW-DF2, 0.50 (55%) in r²SCAN+rVV10, 0.35 (39%) in optB88-vdW and 0.16 (18%) in RPBE. On average rev-vdW-DF2 put the 7 from the gas 0.56 eV (77%) too low, the 5 splittings on the surface 0.29 eV (31%) too low and the 3 recombinations 0.28 eV (22%) too high. In rev-vdW-DF2, 29 differences between them of over 0.2 eV (0.87 on average) were 58% off, and 86% had the right sign. So rev-vdW-DF2 missed our pass mark (0.2 eV and 25%, with differences under 50% off and 85% right in sign). RPBE met it. Trends between faces are barely tested. No measured case had a halogen, a precursor or a large ligand, or was on Mo or a silicide.", "In all 26 whole reactions that were checked against tabulated enthalpies (of metal halides, carbonyls and RuO₄), all four methods put the way from the gaseous precursor to the film too far uphill, by a mean 1.6 to 1.9 eV a molecule (47% to 57% of the mean size). Their spread doesn't show this error, and how it's shared among the steps is unknown.", "A random 162 steps were searched again on PET-MAD alone, about three times as hard and from another seed. In rev-vdW-DF2 its top was over 0.1 eV lower (about 14% of a typical barrier) in 24, and that much higher in 11. Only 10 of the lower ones were converged saddles that lead to the products, and those were at most 0.5 eV lower.", "As a test of the program alone, VASP made r²SCAN+rVV10 single points on the same structures for 1099 steps of smaller fragments without spin. Its barriers differed from our DFT code's by a mean 0.004 eV (0.6% of their mean size), and by at most 0.03."], "outcome": "The top is a saddle that was converged on DFT's forces, with a negative curvature along its mode. DFT relaxations from its two sides gave the structures before and after it. Those could stop at 0.05 eV/Å, so either may be a shelf and no true minimum.", "top_above_the_reactants_eV": {"rev-vdW-DF2": 0.21, "r²SCAN+rVV10": 0.25, "optB88-vdW": 0.2, "RPBE": 0.27, "range": "0.07 eV, 30% of their mean size (0.05 eV without RPBE)"}, "top_above_the_free_molecule_eV": {"rev-vdW-DF2": -1.85, "r²SCAN+rVV10": -1.94, "optB88-vdW": -1.99, "RPBE": -0.32, "range": "1.67 eV, 110% of their mean size (0.14 eV without RPBE)", "signs": "agree"}, "reaction_energy_eV": {"rev-vdW-DF2": -0.06, "r²SCAN+rVV10": -0.02, "optB88-vdW": -0.06, "RPBE": -0.04, "range": "0.04 eV, of values near zero (0.04 eV without RPBE)", "signs": "too near zero to tell"}, "rates": {"about": "By transition-state theory, at kT/h over the highest in free energy of the top and the two sides, with no tunnelling, diffusion or count of equivalent paths. Where two fragments meet, a constant is per site, and is to be multiplied by both coverages. The adsorbate's atoms vibrate harmonically on a rigid slab, with imaginary modes and those under 50 cm⁻¹ raised to that, which understates the entropy of what is loosely bound.", "°C": [200, 300, 400], "forward": {"rev-vdW-DF2_zero_point_change_to_the_top_eV": -0.03, "rev-vdW-DF2_prefactor_over_the_top_at_300_°C_per_s": "1.1e+13", "log10_rate_constant_per_s": {"rev-vdW-DF2": [11.1, 11.5, 11.7], "r²SCAN+rVV10": [10.7, 11.1, 11.4], "optB88-vdW": [11.2, 11.6, 11.8], "RPBE": [10.5, 10.9, 11.3], "range": [0.7, 0.7, 0.5], "range_without_RPBE": [0.5, 0.5, 0.4]}}, "backward": {"rev-vdW-DF2_zero_point_change_to_the_top_eV": -0.01, "rev-vdW-DF2_prefactor_over_the_top_at_300_°C_per_s": "8.3e+12", "log10_rate_constant_per_s": {"rev-vdW-DF2": [10.2, 10.7, 11.0], "r²SCAN+rVV10": [10.2, 10.7, 11.0], "optB88-vdW": [10.4, 10.8, 11.2], "RPBE": [9.8, 10.3, 10.7], "range": [0.6, 0.5, 0.5], "range_without_RPBE": [0.2, 0.1, 0.2]}}, "from_the_gas": {"about": "Of an ideal gas that is trapped at every collision, and then either leaves or takes this step, on 15 sites a nm².", "collisions_per_site_and_s_at_10_Pa": [6000.0, 5400.0, 5000.0], "log10_chance_per_collision": {"rev-vdW-DF2": [0.0, 0.0, 0.0], "r²SCAN+rVV10": [0.0, 0.0, 0.0], "optB88-vdW": [0.0, 0.0, 0.0], "RPBE": [-4.1, -4.5, -4.8], "range": [4.1, 4.5, 4.8], "range_without_RPBE": [0.0, 0.0, 0.0]}}}, "in_rev-vdW-DF2": {"apart": {"Al(Me-amd)Cl2*": "Al to 3 Al and 1 Cu; N to 1 Al; Cl to 1 Al (×2)", "AlCl2*": "Al to 3 Al and 2 Cu; Cl to 1 Al (×2)", "Me-amd*": "N to 1 Al (×2)"}, "along_the_path": {"before": {"eV_against_the_top_on_the_structures_mesh": -0.03, "parting_Al1–N6_Å": 2.19, "bonded": "Al to 2 Al and 1 Cu; N to 1 Al (×2); Cl to 1 Al"}, "top": {"eV_against_the_top_on_the_structures_mesh": 0.0, "parting_Al1–N6_Å": 2.61, "bonded": "Al to 2 Al and 1 Cu; N to 1 Al (×2); Cl to 1 Al"}, "after": {"eV_against_the_top_on_the_structures_mesh": -0.16, "parting_Al1–N6_Å": 3.93, "bonded": "Al to 2 Al and 1 Cu; N to 1 Al (×2); Cl to 1 Al"}}, "at_the_top": {"bonds_to_the_slab_Å": {"Al1–Cu(s)": [2.29], "Al1–Al(s)": [3.02, 3.02], "N6–Al(s)": [2.0], "N12–Al(s)": [1.97], "Cl18–Al(s)": [2.51]}, "own_bonds_Å": {"C2–N6": 1.48, "N6–C7": 1.37, "C7–C8": 1.51, "C7–N12": 1.33, "N12–C13": 1.48, "Al1–Cl17": 2.15, "Al1–Cl18": 2.31}, "bader_charge_e": -0.79, "bader_charges_e": {"Al1": 1.85, "C2": 0.28, "N6": -1.38, "C7": 0.98, "C8": 0.01, "N12": -1.34, "C13": 0.29, "Cl17": -0.82, "Cl18": -0.87}, "work_function_eV": {"clean": 4.09, "with_it": 3.69}, "d_band_centre_of_the_bonded_atoms_when_clean_eV": -3.45, "largest_move_of_a_slab_atom_Å": 0.43, "wavenumbers_cm-1": "78i 47i 44 47 66 78 102 112 119 127 139 192 206 226 237 252 262 322 335 381 465 500 509 566 622 817 947 998 1013 1078 1084 1094 1109 1141 1326 1347 1376 1405 1409 1430 1436 1442 1446 1463 1486 2907 2912 2937 2966 2972 2986 2990 3046 3100", "structure_Å": "Al1 0.00 0.00 2.17; C2 -3.25 -0.01 2.81; H3 -4.23 -0.43 3.07; H4 -2.76 0.39 3.71; H5 -3.42 0.84 2.13; N6 -2.41 -1.00 2.09; C7 -2.21 -2.19 2.73; C8 -2.56 -2.31 4.19; H9 -3.51 -2.87 4.28; H10 -1.80 -2.88 4.74; H11 -2.68 -1.35 4.68; N12 -1.72 -3.26 2.10; C13 -1.29 -4.40 2.94; H14 -0.51 -4.09 3.65; H15 -2.13 -4.85 3.50; H16 -0.87 -5.18 2.29; Cl17 0.53 -0.85 4.07; Cl18 -0.41 2.23 2.59; Al(s) -2.19 -0.51 0.16; Cu(s) 0.32 -0.18 -0.08; Al(s) -0.72 2.08 0.11; Al(s) -1.94 -3.88 0.24"}}, "notes": ["No barrier was sought between the gas and its adsorbed state."], "run_times": ["a search for a fragment's poses with the learned potential PET-MAD (133 atoms): 1,213 s on 16 vCPUs (AMD EPYC).", "a search for a step's saddles with the learned potential PET-MAD (133 atoms): 2,266 s on 16 vCPUs (Intel Xeon).", "rev-vdW-DF2 search for a saddle and its ends in our DFT code, with the learned potential PET-MAD choosing the steps (133 atoms): 658 s on 16 vCPUs (Intel Xeon).", "rev-vdW-DF2 relaxation of a slab in our DFT code (115 atoms): 109 s on 16 vCPUs (Intel Xeon).", "rev-vdW-DF2 single point on a slab in our DFT code, with a search for lower electronic states, 3 runs (115 to 133 atoms): 36 to 524 s each on 16 vCPUs (AMD EPYC).", "r²SCAN+rVV10 single point on a slab in our DFT code, with a search for lower electronic states, 2 runs (115 to 133 atoms): 228 to 343 s each on 16 vCPUs (AMD EPYC, Intel Xeon).", "optB88-vdW single point on a slab in our DFT code, with a search for lower electronic states, 2 runs (115 to 133 atoms): 127 to 135 s each on 16 vCPUs (Intel Xeon).", "RPBE single point on a slab in our DFT code, with a search for lower electronic states, 2 runs (115 to 133 atoms): 71 to 85 s each on 16 vCPUs (AMD EPYC).", "searches for saddles and their ends with a learned potential, and not DFT (133 atoms): 36 s on one shared H100.", "rev-vdW-DF2 force constants of an adsorbate by finite differences in our DFT code, 3 runs (133 atoms): 982 to 1,843 s each on 16 vCPUs (Intel Xeon)."]}